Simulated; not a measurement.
{"formula": "LiH", "space_group": "Fm-3m", "property": "an insulator's onset of absorption, refractive index and limiting solar efficiency", "method": {"name": "an absorption spectrum, starting from the crystal as relaxed in r²SCAN", "program": "dft", "settings": {"gap": "own", "wavelength": 589, "thickness": 500}, "run_in": "r²SCAN", "by_quantity": ["optical gap: r²SCAN with independent particles and r²SCAN's gap, where absorption reaches 1 per μm", "birefringence: r²SCAN with independent particles and r²SCAN's gap, at 589 nm; in size", "birefringence: r²SCAN with independent particles and r²SCAN's gap, at long wavelengths; in size", "electronic permittivity: r²SCAN with independent particles and r²SCAN's gap", "refractive index: r²SCAN with independent particles and r²SCAN's gap, at 589 nm", "refractive index: r²SCAN with independent particles and r²SCAN's gap, at long wavelengths"], "in_general": "Direct transitions are summed as independent particles, usually on r²SCAN's bands, and all are moved by one shift, to the chosen method's least direct gap. Excitons, local fields, phonons and spin–orbit coupling are left out. Abbe numbers are typically a quarter too high, and absorption near the edge is often only half the measured. The DFT code gives the shifted dielectric function and the gap's transitions, from few k-points, since it interpolates by k·p theory. Our own scripts work out the absorption, indices, Kane energy and a film's limiting efficiency under NREL's ASTM G173 spectrum."}, "structure": {"cell": {"a": 4.006}, "sites": [["Li", "4a", 0, 0, 0], ["H", "4b", 0.5, 0.5, 0.5]], "relaxed_in": "r²SCAN", "starting_structure": "a measured one, of the deuterated compound, from the Crystallography Open Database"}, "values": {"photon_energy_at_which_absorption_reaches_1_per_μm_in_eV": 3.63, "height_of_the_onset_of_absorption_above_the_band_gap_in_eV": 0, "Kane_energy_of_the_transition_across_the_least_direct_gap_in_eV": 8.28, "spread_of_the_onset_of_absorption_between_polarisations_in_eV": 0, "absorption_coefficient_at_589_nm_in_per_μm": 0, "limiting_solar_efficiency_of_a_film_500_nm_thick_in_%": 0.8, "refractive_index_at_589_nm": 2.05, "refractive_index_at_589_nm_if_that_lies_below_the_direct_gap": 2.05, "long-wave_refractive_index_by_independent_particles": 1.95, "electronic_permittivity_by_independent_particles": 3.81, "birefringence_at_589_nm": 0, "birefringence_at_589_nm_if_that_lies_below_the_direct_gap": 0, "long-wave_birefringence_by_independent_particles": 0, "Abbe_number": 12.4}, "notes_on_the_results": {"notes": ["Optical spectrum by independent particles, in the DFT code with r²SCAN, without excitons, local fields, phonons or spin–orbit coupling. The least direct gap is the same as in r²SCAN, 3.63 eV. That is also its band gap.", "The transition across r²SCAN's least direct gap, at X, is allowed: its Kane energy 2|p|²/m is 8.28 eV, as a mean over polarisations.", "Averaged over polarisations, absorption reaches 1 per μm (10⁴ cm⁻¹) at 3.63 eV, which is at the band gap of 3.63 eV, and 10 per μm at 3.69 eV. At 589 nm (2.10 eV) there is none.", "Up to 11 eV, the mean ε₂ has a peak of 6.3 at 8.0 eV.", "With the ions held, the mean permittivity is 3.81 in the static limit, for a long-wave index of 1.95. At 589 nm the refractive index is 2.05. The index rises by 0.0844 from 656 to 486 nm, for an Abbe number of 12.4.", "So wide a gap takes little sunlight: a film 500 nm thick would have a limiting efficiency of 0.8%."]}, "run_times": {"this_calculation": ["r²SCAN single point with independent-particle optics, 2 runs (2 atoms, 10×10×10 k-mesh): 1 s (1 k-point for the optics, 4 empty bands) and 2 s (6 empty bands) on 4 vCPUs (Intel Xeon)."]}}